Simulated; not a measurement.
{"reaction": "Zn(hmds)2 → Zn(hmds) + hmds", "what": "Loss of hmds from bis(bis(trimethylsilyl)amido)zinc as a radical, in the gas", "ligands": {"hmds": "bis(trimethylsilyl)amido"}, "about": "Each species is calculated as one uncharged molecule in vacuum, in its lowest form found, whatever its form in a real solid, liquid or vapour. Molecules are chosen to fill series, and some have never been made.", "series": ["Loss of hmds from M(hmds)2 as a radical, in the gas", "Loss of X from ZnX2 as a radical, in the gas", "Loss of hmds from Zn(hmds)Z as a radical, in the gas"], "method": {"program": "The DFT code, in Gaussian basis sets, with all electrons and scalar relativity (X2C).", "structures": "Shapes, conformers and spins were searched with the learned potential OrbMol-v2. The lowest few of each spin were then relaxed in PBE0-D3(BJ), which also gave the harmonic vibrations. That used x2c-TZVPPall on C and H, and the energies' basis on other atoms.", "energies": "Single points on those structures, each with a search for lower electronic states, in x2c-TZVPPall (quadruple zeta from K on) with added diffuse functions, and with no counterpoise correction. Open shells are unrestricted, and so is a singlet where that lowers it. Each species has the spin that is lowest in ωB97M-V, which is the main method. ωB97M(2) is a double hybrid.", "thermal_terms": "An ideal gas at 1 bar, of rigid rotors with PBE0-D3(BJ)'s unscaled harmonic vibrations. The entropy of modes under about 100 cm⁻¹ is damped by Grimme's formula. Only one conformer counts, so entropies and free energies of floppy molecules are rough. All the methods share these terms, and the spin–orbit shift.", "charges_and_bond_orders": "Intrinsic charges and spin populations come from the DFT code's own form of intrinsic atomic orbitals, and bond orders are Wiberg–Mayer indices in similar orbitals.", "spin_orbit_coupling": "Only degenerate radicals' first-order lowering is counted, from their PBE0 orbitals, or for a free atom from the DFT code's built-in PBE atom."}, "check_against_measurements": "This reaction counts as unchecked, as the check had too few cases like it. On 36 measured main-group bond enthalpies (nearly all to H, halogens or alkyls, and none of them to Ga or In), ωB97M-V is off by a mean of 10 kJ/mol (3.1%), and passes the marks that were set beforehand.", "check_of_the_search": "Of 139 random reactions that were searched again, with 2.5 times the effort and other random starts, 0 of 263 species and 2 of 32 saddles came out over 4 kJ/mol lower. The largest fall in a barrier was 41 kJ/mol (13%). The reaction enthalpies moved by a mean of 0.1 kJ/mol (0.04%). That leaves out 1 whose repeat hadn't ended.", "products_less_reactants": {"enthalpy_at_298_K_kJ_per_mol": {"ωB97M-V": 405.1, "PBE0-D3(BJ)": 391.5, "r²SCAN-D4": 382.3, "ωB97M(2)": 411.5}, "agreement": "The 4 values agree on its sign. They span 29 kJ/mol, or 7% of ωB97M-V's.", "its_parts_kJ_per_mol": {"ωB97M-V electronic energy": 413.4, "spin–orbit shift": 0.0, "PBE0-D3(BJ) zero-point energy": -8.5, "heating to 298 K": 0.3}, "PBE0-D3(BJ)_entropy_at_298_K_J_per_mol_K": 219, "ωB97M-V_Gibbs_energy_at_1_bar_kJ_per_mol": {"298 K": 340, "500 K": 293, "700 K": 246}, "D3(BJ)_dispersion's_part_of_PBE0's_value_kJ_per_mol": 33.3}, "the_broken_bond_in_PBE0-D3(BJ)": {"ligand": "hmds", "distances_Å": {"Zn–N": 1.811}, "bond_order": 0.48, "relaxed_force_constant_N_per_m": 325, "ligand's_intrinsic_charge_e": -0.69, "ligand's_Bader_charge_e": -0.55, "electronic_energy_to_part_the_unrelaxed_fragments_kJ_per_mol": 409, "their_relaxation_afterwards_kJ_per_mol": {"the rest": -3, "the ligand": -7}}, "ceilings_on_the_rate": {"method": "A rough ceiling, as no path was searched: the equilibrium constant, times the rate at which the two products would rejoin if every collision of hard spheres 5 Å across did so, and at most kT/h. A barrier to rejoining, a change of spin or the need to line up makes the real rate lower, perhaps by powers of ten. It's the forward rate alone, in the high-pressure limit, so a small molecule at a reactor's pressure can be far slower, and a surface far faster. The rates aren't checked against measurements, and an error of 10 kJ/mol changes one 8-fold at 300 °C. The methods share their entropies, whose error can be tenfold too, and isn't in the spread.", "200 °C": {"log10_of_the_rate_per_s": {"ωB97M-V": -23.4, "PBE0-D3(BJ)": -21.9, "r²SCAN-D4": -20.9, "ωB97M(2)": -24.1}, "spread_across_methods_in_powers_of_ten": 3.2, "in_ωB97M-V": {"set_by": "the products' parting", "ΔH_kJ_per_mol": 403, "log10_of_the_prefactor_of_exp(−ΔH/RT)_per_s": 21.1}}, "300 °C": {"log10_of_the_rate_per_s": {"ωB97M-V": -15.6, "PBE0-D3(BJ)": -14.3, "r²SCAN-D4": -13.5, "ωB97M(2)": -16.1}, "spread_across_methods_in_powers_of_ten": 2.7, "in_ωB97M-V": {"set_by": "the products' parting", "ΔH_kJ_per_mol": 402, "log10_of_the_prefactor_of_exp(−ΔH/RT)_per_s": 21.1}}, "400 °C": {"log10_of_the_rate_per_s": {"ωB97M-V": -10.1, "PBE0-D3(BJ)": -9.0, "r²SCAN-D4": -8.3, "ωB97M(2)": -10.6}, "spread_across_methods_in_powers_of_ten": 2.3, "in_ωB97M-V": {"set_by": "the products' parting", "ΔH_kJ_per_mol": 401, "log10_of_the_prefactor_of_exp(−ΔH/RT)_per_s": 21.0}}}, "species": [{"species": "Zn(hmds)2", "name": "bis(bis(trimethylsilyl)amido)zinc", "formula": "C12H36N2Si4Zn", "spin": "singlet", "starts_relaxed": {"by the learned potential": 48, "by DFT, until clearly higher": 2}, "in_PBE0-D3(BJ)": {"bonds_to_the_centre": [{"ligand": "hmds", "count": 2, "distances_Å": {"Zn–N": 1.811}, "bond_order": 0.48, "relaxed_force_constant_N_per_m": 325, "ligand's_intrinsic_charge_e": -0.69}], "angles_degrees": {"N–Zn–N": [180]}, "centre's_charge_e": {"intrinsic": 1.37, "Bader": 1.1}, "dipole_moment_D": 0.02, "highest_filled_level_eV": -6.71, "orbital_gap_eV": 6.23, "zero_point_energy_kJ_per_mol": 1198.8, "entropy_at_298_K_J_per_mol_K": 867, "strongest_harmonic_infrared_bands_[cm⁻¹,km/mol]": [[836, 219], [853, 193], [907, 989], [1010, 980], [1271, 334]], "atoms_Å": "Zn 0.000 0.000 0.000; C 3.114 -0.497 -0.059; Si 2.296 -0.899 -1.703; C 2.359 -2.756 -1.948; C 3.269 -0.072 -3.076; N 0.669 -0.326 -1.651; Si -0.401 -0.025 -2.972; C -2.156 0.038 -2.302; C -0.296 -1.384 -4.258; C -0.029 1.619 -3.792; H 4.147 -0.851 -0.044; H 2.603 -0.973 0.784; H 3.132 0.581 0.125; H 1.900 -3.044 -2.896; H 3.388 -3.125 -1.946; H 1.816 -3.267 -1.148; H 4.301 -0.430 -3.087; H 2.838 -0.282 -4.058; H 3.288 1.012 -2.944; H -2.286 0.832 -1.560; H -2.870 0.235 -3.106; H -2.440 -0.909 -1.834; H 0.706 -1.457 -4.687; H -0.545 -2.355 -3.824; H -0.991 -1.192 -5.080; H -0.105 2.435 -3.069; H 0.983 1.634 -4.204; H -0.726 1.825 -4.608; C -0.620 -0.996 4.317; Si -1.198 -1.059 2.535; C -3.066 -1.214 2.509; C -0.472 -2.589 1.716; N -0.666 0.326 1.653; Si -0.669 1.978 2.149; C -2.265 2.425 3.025; C -0.499 3.051 0.614; C 0.772 2.355 3.288; H -1.028 -0.129 4.840; H -0.942 -1.889 4.860; H 0.469 -0.940 4.374; H -3.434 -1.269 1.482; H -3.399 -2.112 3.036; H -3.539 -0.352 2.984; H -0.789 -2.688 0.673; H -0.797 -3.495 2.234; H 0.621 -2.574 1.737; H -2.402 1.835 3.935; H -2.265 3.479 3.314; H -3.128 2.250 2.380; H -1.336 2.902 -0.073; H -0.478 4.110 0.882; H 0.427 2.845 0.067; H 0.716 1.762 4.203; H 1.720 2.120 2.799; H 0.791 3.410 3.572"}}, {"species": "Zn(hmds)", "name": "(bis(trimethylsilyl)amido)zinc", "formula": "C6H18NSi2Zn", "spin": "doublet", "⟨S²⟩_in_ωB97M-V": 0.753, "starts_relaxed": {"by the learned potential": 32, "by DFT, until clearly higher": 1}, "in_PBE0-D3(BJ)": {"bonds_to_the_centre": [{"ligand": "hmds", "count": 1, "distances_Å": {"Zn–N": 1.873}, "bond_order": 0.48, "relaxed_force_constant_N_per_m": 231, "ligand's_intrinsic_charge_e": -0.76}], "centre's_charge_e": {"intrinsic": 0.76, "Bader": 0.54}, "centre's_intrinsic_spin_population": 0.73, "dipole_moment_D": 0.57, "highest_filled_level_eV": -5.78, "orbital_gap_eV": 3.03, "zero_point_energy_kJ_per_mol": 597.9, "entropy_at_298_K_J_per_mol_K": 558, "strongest_harmonic_infrared_bands_[cm⁻¹,km/mol]": [[835, 159], [851, 147], [893, 292], [1001, 476], [1269, 170]], "atoms_Å": "Zn 0.000 0.000 0.000; C 4.353 1.025 0.804; Si 2.575 0.893 1.384; C 2.298 -0.836 2.068; C 2.313 2.115 2.783; N 1.468 1.160 0.087; Si 1.548 2.381 -1.130; C 2.799 1.954 -2.461; C 2.003 4.047 -0.399; C -0.138 2.529 -1.948; H 4.561 0.309 0.007; H 5.041 0.824 1.629; H 4.580 2.024 0.424; H 2.984 -1.037 2.895; H 1.283 -0.964 2.459; H 2.466 -1.601 1.306; H 2.475 3.141 2.447; H 2.999 1.920 3.611; H 1.293 2.049 3.168; H 2.822 2.719 -3.241; H 2.552 1.000 -2.932; H 3.805 1.868 -2.045; H 2.019 4.816 -1.176; H 2.992 4.027 0.064; H 1.283 4.352 0.364; H -0.444 1.594 -2.428; H -0.120 3.295 -2.728; H -0.910 2.810 -1.228"}}, {"species": "hmds", "name": "bis(trimethylsilyl)aminyl radical", "formula": "C6H18NSi2", "smiles": "C[Si](C)(C)[N][Si](C)(C)C", "spin": "doublet", "⟨S²⟩_in_ωB97M-V": 0.754}], "run_times": ["search over shapes, conformers and spins, with the learned potential OrbMol-v2, 3 runs (27 to 55 atoms): 36 to 553 s each on 4 vCPUs (AMD EPYC, Intel Xeon).", "PBE0-D3(BJ) relaxations and vibrations, in the DFT code (55 atoms): 1,235 s on 32 vCPUs (AMD EPYC).", "single points in four functionals, with PBE0's charges and bond orders, in the DFT code (55 atoms): 514 s on 32 vCPUs (AMD EPYC).", "PBE0-D3(BJ) relaxations and vibrations, in the DFT code (28 atoms): 256 s on 16 vCPUs (AMD EPYC).", "single points in four functionals, with PBE0's charges and bond orders, in the DFT code (28 atoms): 124 s on 16 vCPUs (AMD EPYC).", "PBE0-D3(BJ) relaxations and vibrations, in the DFT code (27 atoms): 251 s on 8 vCPUs (AMD EPYC).", "single points in four functionals, with PBE0's charges and bond orders, in the DFT code (27 atoms): 218 s on 8 vCPUs (AMD EPYC).", "PBE0-D3(BJ) single points of the two unrelaxed fragments, in the DFT code (28 atoms): 14 s on 16 vCPUs (AMD EPYC)."]}